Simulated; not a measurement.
{"formula": "La3ZnIn", "space_group": "Cmcm", "property": "magnetic moments under pressure", "method": {"name": "r²SCAN, from cells of slightly less and more volume with the shape and atoms relaxed, at 0 K", "program": "dft", "known_error": "In our tests of r²SCAN on three strongly magnetic metals, the net moment's fall with pressure was within 12% of the measured one in two of them, but three times too small in YFe₂, and in 29 crystals whose d ln m/d ln V was 1 or more, another meta-GGA found no magnetic order in half, and typically differed by a factor of two in the rest."}, "notes": ["The remaining notes are on the crystal's structure and ground state.", "r²SCAN can give a metal moments that are too large, or that the real one lacks, and can choose the wrong order."], "caution": "The crystal's structure or ground state is in some doubt; see the notes after the results.", "structure": {"cell": {"a": 5.567, "b": 20.016, "c": 5.562}, "sites": [["La", "4c", 0, 0.0636, 0.25], ["La", "4c", 0, 0.2494, 0.25], ["La", "4c", 0, 0.4349, 0.25], ["Zn", "4c", 0, 0.651, 0.25], ["In", "4c", 0, 0.8446, 0.25]], "relaxed_in": "r²SCAN", "starting_structure": "a calculated one from the Alexandria database"}, "values": {"log_moment_slope_with_log_volume": 1.28, "hydrostatic_bulk_modulus_GPa": 38.4}, "ground_state": {"method": "r²SCAN", "program": "dft", "energy_above_hull_meV_per_atom": 49, "magnetic_order": "ferromagnetic", "kind_of_order_is_decided_in_this_method": false}, "notes_on_the_results": {"notes": ["With 2% less and more volume (steps of 0.02 in ln V), and the shape and atoms relaxed, in the same magnetic order, the pressure changes by +0.79 and −0.74 GPa, which is a bulk modulus of 38.4 GPa. Each 1% of volume changes a by 0.23%, b by 0.53% and c by 0.23%.", "The integral of the spin density's size, which is 0.31 μB per atom, changes by −2.51% when squeezed and by +2.60% when stretched, so d ln m/d ln V is 1.28. The net moment changes by −0.035 and +0.041 μB per formula unit.", "The remaining notes are on the crystal's structure and ground state.", "The magnetic order is undecided, since the lowest states are too close to rank with confidence."]}, "run_times": {"this_property": ["r²SCAN relaxation in a fixed cell, 6 runs (10 atoms, 320 k-points, spin-polarised): from 31 s (1 step) to 85 s (3 steps) on 16 vCPUs, summing to 5.1 min."]}}